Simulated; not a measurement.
{"formula": "MoCrCoIr", "space_group": "Pmmm", "property": "Bader charges", "method": {"name": "r²SCAN, with Bader's analysis of the density", "program": "our DFT code", "known_error": "In our tests on over 100 crystals, our DFT code's and VASP's mean charges of an element differed by 0.01 e in the median, and by about 0.3 e at most, in perchlorates, where our DFT code's match a calculation with all the electrons."}, "notes": ["A Bader charge is not an oxidation state: in a salt it's usually smaller, and in an alloy it also counts how the atoms share the space.", "Our own script averages the atoms' charges, and gives any maximum of the density on a bond between two like atoms of a non-metal or metalloid to those atoms.", "Electrons between the atoms, as in an electride, count as an atom's unless the density has a maximum there.", "The values leave out spin–orbit coupling.", "The remaining notes are on the crystal's structure and ground state.", "r²SCAN puts the magnetic metals Cr, Fe and Co too low in energy beside many of their compounds, so one that has been made can seem unstable, most of all where that element is among its competing phases.", "r²SCAN can give a metal moments that are too large, or that the real one lacks, and can choose the wrong order."], "structure": {"cell": {"a": 3.686, "b": 3.816, "c": 3.765}, "sites": [["Mo", "1a", 0, 0, 0], ["Cr", "1d", 0.5, 0, 0.5], ["Co", "1f", 0.5, 0.5, 0], ["Ir", "1g", 0, 0.5, 0.5]], "relaxed_in": "r²SCAN", "starting_structure": "a calculated one from the Alexandria database"}, "values": {"mean_charges_e": {"Mo": 0.59, "Cr": 0.75, "Co": -0.11, "Ir": -1.23}, "mean_basin_volumes_Å3": {"Mo": 13.5, "Cr": 9.9, "Co": 11.3, "Ir": 18.2}}, "ground_state": {"method": "r²SCAN", "program": "our DFT code", "energy_above_hull_meV_per_atom": 151, "magnetic_order": "ferrimagnetic"}, "run_times": {"this_property": ["Our DFT code, r²SCAN single point with Bader charges (4 atoms, 4,050 k-points, spin-polarised): 1.7 min on 16 vCPUs (Intel Xeon)."]}}